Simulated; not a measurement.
{"film": "amorphous SiOCN with 11% H", "gas": "N₂", "method": "Plane-wave PAW DFT in VASP 6.6.1, at Γ, in fixed periodic cells with one neutral molecule or atom of the gas. The learned potential PET-MAD-S 1.6, with D3, proposed the sites and paths, and chose the optimiser's steps. Any structure here was then relaxed on r²SCAN+rVV10's own forces, with a cutoff of 400 eV and VASP's standard PAW datasets for most non-metals. Those settings also gave the vibrations, and leave multiple bonds such as N₂'s about 1% too long. Energies are single points at those structures, with more accurate datasets and a cutoff of 600 eV, in r²SCAN+rVV10, rev-vdW-DF2, PBE0-D3(BJ) and r²SCAN. The last lacks long-range dispersion, and any of them may prefer another site or path than the first's. Spin is assumed to be absent. Energies have no zero-point or thermal term, unless they say so.", "cells": "The film is modelled by 5 periodic cells, with no surface, which were chosen from 12 for a low energy and a wide gap. Each was built from chosen groups, with no dangling bond, by Wooten, Winer and Weaire's bond switching on our own rough springs, at a chosen 2.25 g/cm³, so its chemistry is assumed, and a deposited film has more defects. The learned potential PET-MAD-S 1.6 then relaxed each, with or without a brief anneal, and kept whichever of 40 or more local disturbances lowered it, and r²SCAN+rVV10 relaxed it to zero stress. This case tried 5 of them, with their atoms relaxed again in VASP.", "check_against_measurements": "This case has no verdict of its own. r²SCAN+rVV10's medians, with zero-point energy, were compared with measurements by marks that were set beforehand. Plain, melt-quenched amorphous SiO₂ passes, against silica glass. For He, Ne, H₂, O₂, Ar and N₂ the barriers to diffusion are off by 0.11 eV (14%) on average, and the permeabilities, at 200 to 1,000 °C, by a factor of 5. With Kr too, the permeabilities' activation energies are off by 0.16 eV (19%). Ar's barriers are too high, and O₂'s and N₂'s too low. SiO₂ of ordinary density that was built by bond switching is too open: its permeabilities are about 30 times too high, and their activation energies just miss their mark of 25%. A looser set of four barriers to diffusion, whose real films may differ from these cells, is off by 44%, and misses its mark of 35%. He's in amorphous ZrSiO₄ is within 1%, and water's is too low by under 10% in SiO₂ and by about a quarter in porous SiCOH, but H₂'s in hydrogenated carbon is six times too high. Against membranes that probably have pores or defects, with no mark, the activation energies of He and H₂ in SiC:H are six to eight times too high, and in the most methylated SiCOH, He's is about 20% too high and CO₂'s a third of the measured one. So a deposited film may pass a gas far more easily than these cells do.", "known_errors": "These are of the barrier to permeation in r²SCAN+rVV10, with percentages of the values' mean size. A case's cells scatter by 0.42 eV (37%) on average, as a standard deviation, so a median of five is itself rough. In cells of 22 films, nearly all of light elements, eight k-points or single points in a second code (our DFT code) each moved it by under 0.01 eV (under 1%) on average. Relaxing at the final settings moved it by 0.02 eV (1%), mostly through one cell that fell by a fifth. In the learned potential, eight copies of the cell with one molecule lowered it by 0.04 eV (3%) on average, and by up to 0.12 eV, in the 20 that converged. A harder search from another seed gave the same value, to 0.03 eV, in 24 of 28 cells, a lower one in two, a higher one in one, and no path in one. ", "film_alone": {"atoms_in_a_cell": {"Si": 40, "O": 40, "N": 18, "C": 10, "H": 14}, "density_g_per_cm3": 2.34, "median_gap_at_Γ_eV": {"r²SCAN+rVV10": 4.68, "rev-vdW-DF2": 4.05, "PBE0-D3(BJ)": 6.46, "r²SCAN": 4.78}}, "definitions": "A cell's path is the lowest that was found on which the gas can go on without end, in any one direction, through the periodic film. A window is a narrow place between two voids, and a top is a maximum of the energy along a path. The barrier to permeation is the highest top's energy minus the free gas's, and is negative where the whole path lies below that. The barrier to diffusion is that top's energy minus the cell's lowest site's, for a gas that has come to equilibrium among the sites. The gas has to stay whole, with no new covalent bond, though it may bind to a metal's ion, and H₂O, NH₃, HF and H₂ to any cation. Nothing here includes pinholes, cracks, grain boundaries, pores wider than a cell or transport after a reaction, any of which can carry far more in a real film. The potential searched the windows, dropping any hop in which the gas reacts, and it alone shows that a path joins up. DFT converged those of its tops that could be the highest, and their rivals, and then relaxed to both sides of the highest. A ring is a loop of the film's bonds at that top. The gas is followed in straight lines from the top to the minima on both sides, and may cross the smallest ring well before or after the top, which counts only if that ring is still whole. A larger ring is also named if one was found around the gas at the top. A top's lowest vibration is taken for the one along the path, and is left out. The gas's vibrations are harmonic, with the film held. One whose force constant is negative or under 0.05 eV/Å² is listed as soft, and is raised to that wherever it's used. The film's strain energy is that of its atoms as they stand, with the gas taken away, minus the relaxed film's. Two of the film's atoms count as bonded up to 0.33 Å beyond their covalent radii's sum, but not a metal to a metal, Si or Ge, nor two cations that only share an edge. A bond is listed as broken or made only if their distance also changes by more than 0.5 Å.", "cells_with_a_value": 5, "doubts": ["Some of these results are doubtful; see the notes after them."], "median_barrier_to_permeation_eV": {"r²SCAN+rVV10": 0.8, "rev-vdW-DF2": 0.96, "PBE0-D3(BJ)": 0.83, "r²SCAN": 1.08}, "methods_with_dispersion_agree_on_that": {"on_the_sign": true, "spread_eV": 0.16, "as_a_percent_of_r²SCAN+rVV10's": 20}, "median_barrier_to_diffusion_eV": {"r²SCAN+rVV10": 1.1, "rev-vdW-DF2": 1.26, "PBE0-D3(BJ)": 1.15, "r²SCAN": 1.16}, "r²SCAN+rVV10's_medians_with_the_gas's_zero-point_energy_eV": {"permeation": 0.86, "diffusion": 1.14}, "rough_permeability": {"about": "By transition-state theory at each cell's highest top alone: (kT/h) × (q_top/q_gas) × exp(−E/kT) × L²/(3V) ÷ RT. E is the barrier to permeation with no zero-point energy, L the path's repeat and V the cell's volume. q_top is the partition function of the gas's vibrations there, less the lowest, and q_gas the free ideal gas's in a unit volume, both from the bottoms of their wells. Every method takes r²SCAN+rVV10's vibrations. For a dilute gas, the flux through a film is this times the difference in pressure, divided by the thickness. It leaves out other paths and tops, tunnelling, the film's own motion and any change in the film on heating. It's therefore uncertain by a power of ten at best, and by many where the barrier is high, the film is cold or the cells differ.", "median_log10_of_mol_per_m_s_Pa": {"25 °C": {"r²SCAN+rVV10": -29.5, "rev-vdW-DF2": -32.2, "PBE0-D3(BJ)": -30.0, "r²SCAN": -34.2}, "200 °C": {"r²SCAN+rVV10": -24.1, "rev-vdW-DF2": -25.8, "PBE0-D3(BJ)": -24.4, "r²SCAN": -27.1}, "400 °C": {"r²SCAN+rVV10": -21.3, "rev-vdW-DF2": -22.5, "PBE0-D3(BJ)": -21.5, "r²SCAN": -23.4}}, "r²SCAN+rVV10's_in_each_cell": {"25 °C": [-20.9, -29.5, -34.2, -18.4, -51.9], "200 °C": [-18.7, -24.1, -27.2, -17.1, -38.4], "400 °C": [-17.5, -21.3, -23.6, -16.3, -31.6]}}, "by_cell": {"cell 1": {"search": "The potential tried 71 windows and relaxed 13 hops among 15 sites, in 14,720 force calls. The path repeats after 11.7 Å. DFT was run at 1 of its 5 tops, and at 0 of rival paths.", "highest_top": {"energy_above_the_free_gas_eV": {"r²SCAN+rVV10": 0.29, "rev-vdW-DF2": 0.38, "PBE0-D3(BJ)": 0.31, "r²SCAN": 0.54}, "r²SCAN+rVV10": {"it_is": "a converged saddle", "zero-point_energy_above_the_free_gas's_eV": 0.05, "gas's_wavenumbers_per_cm": [150, 180, 210, 230, 2480], "gas's_bonds_Å": [1.112], "nearest_contacts_Å": "N···H 2.38, N···O 2.62, N···H 2.67, N···O 2.67, N···O 2.81, N···C 2.95", "gas's_Bader_charge": -0.03, "from_its_centre_to_the_untouched_film's_nearest_atom_Å": 2.14, "film's_largest_move_Å": "H 0.25", "film's_strain_energy_eV": 0.1, "film's_bonds_changed": "none", "gas's_atoms_from_its_centre_Å": "N -0.43 0.18 0.30; N 0.43 -0.18 -0.30", "film's_atoms_within_4_Å_of_that_centre": "H -1.55 -0.92 -1.49; O 0.80 -1.13 2.20; O 1.35 2.07 -1.41; H -0.32 -2.04 -2.07; O -1.21 2.56 -0.97; C -1.38 -1.96 -1.80; N 0.82 2.83 1.02; Si 0.32 3.05 -0.61; O -0.54 -2.96 0.89; Si -1.69 -3.00 -0.26; Si 0.11 -2.62 2.34; H -1.41 1.80 2.83; Si 2.05 -0.50 3.02; H 0.92 0.10 -3.60; H 0.21 3.31 1.69; O -2.95 -2.30 0.58; Si 2.34 2.50 1.80; N 2.81 0.99 2.57"}}, "barrier_to_diffusion_eV": {"r²SCAN+rVV10": 0.57, "rev-vdW-DF2": 0.64, "PBE0-D3(BJ)": 0.58, "r²SCAN": 0.58}, "the_step_across_that_top_in_r²SCAN+rVV10": {"gas's_move_Å": 5.3, "film's_largest_move_Å": 0.0, "smallest_ring_found_that_the_gas_passes_through": "Si₈CN₂O₅", "top_above_the_minima_on_its_two_sides,_at_the_relaxations'_settings_eV": [0.52, 0.53]}}, "cell 2": {"search": "The potential tried 72 windows and relaxed 33 hops among 29 sites, in 27,583 force calls. The path repeats after 16.4 Å. DFT was run at 2 of its 6 tops, and at 4 of rival paths.", "highest_top": {"energy_above_the_free_gas_eV": {"r²SCAN+rVV10": 0.8, "rev-vdW-DF2": 0.96, "PBE0-D3(BJ)": 0.83, "r²SCAN": 1.08}, "r²SCAN+rVV10": {"it_is": "a converged saddle", "zero-point_energy_above_the_free_gas's_eV": 0.06, "gas's_wavenumbers_per_cm": [160, 210, 250, 290, 2480], "gas's_bonds_Å": [1.112], "nearest_contacts_Å": "N···H 2.31, N···H 2.38, N···H 2.41, N···O 2.46, N···O 2.53, N···H 2.79", "gas's_Bader_charge": -0.04, "from_its_centre_to_the_untouched_film's_nearest_atom_Å": 2.19, "film's_largest_move_Å": "O 0.23", "film's_strain_energy_eV": 0.25, "film's_bonds_changed": "none", "gas's_atoms_from_its_centre_Å": "N 0.14 0.42 0.34; N -0.14 -0.42 -0.34", "film's_atoms_within_4_Å_of_that_centre": "O 0.70 1.19 -1.99; H -1.99 1.21 0.78; H 1.36 -0.95 1.90; O -0.84 -1.80 1.67; H 2.39 0.22 1.12; H -2.02 1.37 -1.43; H -2.84 -0.26 0.35; C -2.63 0.43 1.19; Si -1.65 -0.57 2.41; C 2.41 -0.69 1.73; O 2.00 -2.38 -0.66; O 2.97 0.18 -1.13; Si 1.99 0.32 -2.47; O -0.50 0.22 3.25; H 2.18 2.74 -0.10; Si -0.36 1.96 -2.96; C -1.91 2.32 -1.96; Si 3.05 -2.02 0.58; H 0.99 3.42 -1.20; H -1.77 3.11 -1.20; Si 1.39 -2.79 -2.13; N -0.26 -3.41 -1.90; C 1.41 -1.24 -3.47; Si -0.69 -3.38 1.92"}}, "barrier_to_diffusion_eV": {"r²SCAN+rVV10": 1.1, "rev-vdW-DF2": 1.26, "PBE0-D3(BJ)": 1.15, "r²SCAN": 1.16}, "the_step_across_that_top_in_r²SCAN+rVV10": {"gas's_move_Å": 6.3, "film's_largest_move_Å": 0.5, "smallest_ring_found_that_the_gas_passes_through": "Si₉C₂N₃O₄", "larger_ring_found_around_the_gas_at_the_top": "Si₁₀C₂N₂O₆", "top_above_the_minima_on_its_two_sides,_at_the_relaxations'_settings_eV": [0.78, 1.09]}}, "cell 3": {"search": "The potential tried 71 windows and relaxed 12 hops among 18 sites, in 17,114 force calls. The path repeats after 11.6 Å. DFT was run at 1 of its 3 tops, and at 0 of rival paths.", "highest_top": {"energy_above_the_free_gas_eV": {"r²SCAN+rVV10": 1.07, "rev-vdW-DF2": 1.21, "PBE0-D3(BJ)": 1.04, "r²SCAN": 1.35}, "r²SCAN+rVV10": {"it_is": "a converged saddle", "zero-point_energy_above_the_free_gas's_eV": 0.05, "gas's_wavenumbers_per_cm": [160, 200, 270, 290, 2450], "gas's_bonds_Å": [1.115], "nearest_contacts_Å": "N···H 2.42, N···H 2.56, N···H 2.58, N···N 2.63, N···O 2.64, N···O 2.66", "gas's_Bader_charge": -0.06, "from_its_centre_to_the_untouched_film's_nearest_atom_Å": 1.93, "film's_largest_move_Å": "H 1.28", "film's_strain_energy_eV": 0.43, "film's_bonds_changed": "none", "gas's_atoms_from_its_centre_Å": "N -0.11 -0.53 0.13; N 0.11 0.53 -0.13", "film's_atoms_within_4_Å_of_that_centre": "H 0.51 -0.70 -2.21; N -2.71 -0.12 0.14; O -0.94 1.45 2.12; H 0.38 -0.56 2.67; Si -2.24 0.64 1.56; H 0.29 0.97 -2.64; C 1.01 0.15 -2.66; Si 2.53 -0.54 1.26; O 2.17 -1.90 0.35; N 2.89 0.68 0.04; H -2.98 0.51 -0.61; Si 2.45 0.80 -1.71; C 1.41 -0.24 2.86; O -2.20 -2.18 -1.43; Si -3.12 -1.73 -0.19; O 2.03 2.37 -1.85; O 1.22 -2.79 -2.13; O -2.49 -0.47 2.73; Si 2.30 -3.02 -0.88; O -3.08 2.01 1.39"}}, "barrier_to_diffusion_eV": {"r²SCAN+rVV10": 1.4, "rev-vdW-DF2": 1.55, "PBE0-D3(BJ)": 1.38, "r²SCAN": 1.46}, "the_step_across_that_top_in_r²SCAN+rVV10": {"gas's_move_Å": 8.8, "film's_largest_move_Å": 0.2, "smallest_ring_found_that_the_gas_passes_through": "Si₈C₂NO₅", "larger_ring_found_around_the_gas_at_the_top": "Si₉C₂N₄O₃", "top_above_the_minima_on_its_two_sides,_at_the_relaxations'_settings_eV": [1.12, 1.42]}}, "cell 4": {"search": "The potential tried 73 windows and relaxed 52 hops among 47 sites, in 26,466 force calls. The path repeats after 11.8 Å. DFT was run at 1 of its 6 tops, and at 3 of rival paths.", "highest_top": {"energy_above_the_free_gas_eV": {"r²SCAN+rVV10": 0.16, "rev-vdW-DF2": 0.31, "PBE0-D3(BJ)": 0.18, "r²SCAN": 0.4}, "r²SCAN+rVV10": {"it_is": "a converged saddle", "zero-point_energy_above_the_free_gas's_eV": 0.04, "gas's_wavenumbers_per_cm": [130, 160, 180, 200, 2490], "gas's_bonds_Å": [1.113], "nearest_contacts_Å": "N···H 2.41, N···O 2.73, N···O 2.76, N···O 2.87, N···C 3.06, N···O 3.07", "gas's_Bader_charge": -0.02, "from_its_centre_to_the_untouched_film's_nearest_atom_Å": 2.24, "film's_largest_move_Å": "O 0.16", "film's_strain_energy_eV": 0.07, "film's_bonds_changed": "none", "gas's_atoms_from_its_centre_Å": "N 0.12 -0.04 -0.54; N -0.12 0.04 0.54", "film's_atoms_within_4_Å_of_that_centre": "H 2.24 0.53 0.59; O -1.43 -2.27 -0.24; O -1.59 2.38 0.49; O 0.88 2.91 0.11; C 2.88 -0.23 1.03; Si -0.58 2.99 -0.63; O -0.43 2.29 -2.13; N 1.52 -2.94 0.24; Si -0.22 -3.32 0.02; H 2.58 -0.36 2.07; Si -2.98 -1.81 0.01; O -2.85 -1.27 1.56; Si 2.95 -1.86 0.19; O -3.55 -0.74 -1.07"}}, "barrier_to_diffusion_eV": {"r²SCAN+rVV10": 0.47, "rev-vdW-DF2": 0.59, "PBE0-D3(BJ)": 0.48, "r²SCAN": 0.48}, "the_step_across_that_top_in_r²SCAN+rVV10": {"gas's_move_Å": 7.7, "film's_largest_move_Å": 0.1, "smallest_ring_found_that_the_gas_passes_through": "Si₁₁C₂N₂O₇", "top_above_the_minima_on_its_two_sides,_at_the_relaxations'_settings_eV": [0.48, 0.42]}}, "cell 5": {"search": "The potential tried 71 windows and relaxed 13 hops among 45 sites, in 15,357 force calls. The path repeats after 11.4 Å. DFT was run at 1 of its 2 tops, and at 0 of rival paths.", "highest_top": {"energy_above_the_free_gas_eV": {"r²SCAN+rVV10": 2.09, "rev-vdW-DF2": 2.22, "PBE0-D3(BJ)": 2.13, "r²SCAN": 2.38}, "r²SCAN+rVV10": {"it_is": "a converged saddle", "zero-point_energy_above_the_free_gas's_eV": 0.07, "gas's_wavenumbers_per_cm": [200, 210, 330, 360, 2470], "gas's_bonds_Å": [1.112], "nearest_contacts_Å": "N···O 2.38, N···O 2.45, N···O 2.49, N···O 2.51, N···O 2.78, N···Si 2.86", "gas's_Bader_charge": -0.04, "from_its_centre_to_the_untouched_film's_nearest_atom_Å": 1.76, "film's_largest_move_Å": "H 1.42", "film's_strain_energy_eV": 0.96, "film's_bonds_changed": "none", "gas's_atoms_from_its_centre_Å": "N 0.00 0.13 0.54; N 0.00 -0.13 -0.54", "film's_atoms_within_4_Å_of_that_centre": "O 1.19 -2.12 0.01; O 0.88 2.28 -0.38; O -1.39 -1.84 0.97; O -1.85 1.53 -0.82; O 2.77 0.28 0.33; Si -0.64 2.63 -0.89; Si -0.14 -2.80 0.66; Si 2.40 1.79 -0.23; Si -2.79 -1.18 1.42; N -3.55 -0.23 0.21; Si -3.27 1.44 0.01; Si 2.56 -2.69 -0.65; O -2.56 -0.25 2.75; O -1.15 3.60 0.31; O -0.28 2.61 2.73; O -0.58 -3.78 -0.56; O 2.96 1.86 -1.76"}}, "barrier_to_diffusion_eV": {"r²SCAN+rVV10": 2.4, "rev-vdW-DF2": 2.54, "PBE0-D3(BJ)": 2.46, "r²SCAN": 2.48}, "the_step_across_that_top_in_r²SCAN+rVV10": {"gas's_move_Å": 8.7, "film's_largest_move_Å": 0.2, "smallest_ring_found_that_the_gas_passes_through": "Si₇N₂O₅", "top_above_the_minima_on_its_two_sides,_at_the_relaxations'_settings_eV": [2.41, 2.41]}}}, "notes_on_the_results": {"doubts": ["The gas broke up or bonded to the film in 28 of the learned potential's 856 relaxations to a site. Those runs are left out. Many starts force it into tight places, so that share isn't a likelihood. Such a reaction could hold it more tightly, or carry it through in another form. A path also has to go round any hop in which it reacts, which can make the barrier far higher."]}, "run_times": ["r²SCAN+rVV10 relaxation and vibrations of the free gas, in VASP (2 atoms): 443 s on 16 vCPUs (Intel Xeon).", "single points in r²SCAN+rVV10, then rev-vdW-DF2, then r²SCAN, then PBE0-D3(BJ), in VASP, 16 runs (2 to 124 atoms): 156 to 1,680 s each on 16 vCPUs (AMD EPYC, Intel Xeon).", "r²SCAN+rVV10 relaxation of the film alone, in VASP, 7 runs (122 atoms): 182 to 825 s each on 16 vCPUs (AMD EPYC, Intel Xeon).", "the search for sites and paths with the learned potential PET-MAD-S 1.6, 5 runs (124 atoms): 2,353 to 6,768 s each on 16 vCPUs (AMD EPYC, Intel Xeon).", "r²SCAN+rVV10 relaxation of the gas at a site, in VASP, 18 runs (124 atoms): 208 to 1,003 s each on 16 vCPUs (AMD EPYC, Intel Xeon).", "r²SCAN+rVV10 search for the saddle at a top, in VASP, 13 runs (124 atoms): 452 to 1,327 s each on 16 vCPUs (AMD EPYC, Intel Xeon).", "r²SCAN+rVV10 relaxations from both sides of the highest top, in VASP, 5 runs (124 atoms): 1,221 to 3,616 s each on 16 vCPUs (AMD EPYC, Intel Xeon).", "single points in r²SCAN+rVV10, in VASP, 10 runs (122 atoms): 245 to 604 s each on 16 vCPUs (AMD EPYC, Intel Xeon).", "r²SCAN+rVV10 vibrations of the gas in the held film, in VASP, 10 runs (124 atoms): 676 to 1,364 s each on 16 vCPUs (AMD EPYC, Intel Xeon)."]}